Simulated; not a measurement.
{"formula": "HfO2", "space_group": "P2_1/c", "property": "a dopant's or impurity's charge states, levels and formation energy", "of": {"defect": "interstitial As"}, "series": ["Guests between the atoms in HfO2 (P2_1/c)", "As between the atoms in different crystals"], "results": {"r²SCAN": {"method": {"name": "r²SCAN supercell at one k-point, searched from several starting structures in PBEsol, corrected for its size, and set against HSE06's band edges, with the energies of the states that are stable or nearly so from a larger supercell of 144 atoms", "program": "VASP 6.6.1 for the supercells and the alignment of the band edges, and our DFT code for the host's permittivities, gap in HSE06 and competing phases, with our own scripts for the search, the relaxations and the size correction", "known_error": "As it's run here, against 10 measured levels of interstitials (all in Si or Ge), this method was 0.08 eV off on average, or 7% of the gap (18% at worst), where guessing mid-gap is 27% off. Any that it didn't find in the gap (2) count as at its edge. That passed our mark. The tests of the method as it's run here weren't blind: the calculation, and our rules for which values count, were refined after results on those cases had been seen, though nothing was fitted to them. Formation energies were checked only for 8 interstitial 3d metals in Si, and were 0.43 eV (16%) from measured ones on average, and mostly too low.", "formation_energies": "They are VASP's, all shifted by under 0.01 eV, which is our DFT code's difference from it on single points at a charge of +3, each with its own elements. That is because VASP's PAW files here are lighter. At a charge of +5 the shifted energy still lies about 0.24 eV above our DFT code's."}, "values": {"host_band_gap_in_HSE06_eV": 5.68, "stable_charges": [5, 3, 1, -1, -3], "transition_levels": [{"charges": "+5/+3", "above_valence_band_eV": 1.01, "below_conduction_band_eV": 4.68}, {"charges": "+3/+1", "above_valence_band_eV": 2.89, "below_conduction_band_eV": 2.8}, {"charges": "+1/-1", "above_valence_band_eV": 4.11, "below_conduction_band_eV": 1.58}, {"charges": "-1/-3", "above_valence_band_eV": 4.31, "below_conduction_band_eV": 1.37}], "formation_energy_with_fermi_level_at_valence_band_top_eV": {"+5": -5.47, "+4": -3.83, "+3": -3.46, "+2": 0.14, "+1": 2.31, "0": 7.02, "-1": 10.53, "-2": 15.15, "-3": 19.15}, "formation_energy_with_fermi_level_in_mid_gap_eV": 5.07, "growth_for_these_energies": {"favours_the_defect": "most", "chemical_potentials_from_elements_at_0_K_eV": {"As": 0.0}, "in_equilibrium_with": ["elemental As"]}, "capture_of_a_carrier": {"charge_before": -3, "captures": "hole", "zero_phonon_line_eV": 4.0, "relaxation_energy_eV": 1.02, "mean_phonon_energy_meV": 49, "huang_rhys_factor": 20.7, "classical_barrier_to_nonradiative_capture_eV": 2.18, "emission_peak_if_radiative_eV": 2.98, "emission_width_at_300_K_eV": 0.61}}, "bader_charges": {"method": "Bader's partition of r²SCAN's density in our DFT code, on VASP's structures and spins, in units of e. They are usually much smaller than formal charges.", "by_the_cell's_charge": {"+5": {"guest": 2.76, "nearest_neighbours": [{"element": "O", "count": 5, "mean_charge": -1.28, "in_the_perfect_crystal": -1.35}]}, "+3": {"guest": 1.85, "nearest_neighbours": [{"element": "O", "count": 3, "mean_charge": -1.31, "in_the_perfect_crystal": -1.37}]}, "+1": {"guest": 0.67, "nearest_neighbours": [{"element": "Hf", "count": 2, "mean_charge": 2.61, "in_the_perfect_crystal": 2.73}, {"element": "O", "count": 4, "mean_charge": -1.31, "in_the_perfect_crystal": -1.34}]}, "−1": {"guest": -0.33, "nearest_neighbours": [{"element": "O", "count": 1, "mean_charge": -1.24, "in_the_perfect_crystal": -1.34}]}, "−3": {"guest": -1.22, "nearest_neighbours": [{"element": "Hf", "count": 6, "mean_charge": 2.58, "in_the_perfect_crystal": 2.73}, {"element": "O", "count": 7, "mean_charge": -1.36, "in_the_perfect_crystal": -1.36}]}}}, "second_code": {"method": "Our DFT code repeated the stable states in r²SCAN as single points on VASP's structures and spins, with its own PAW files and its own energies of the elements. It then searched each for a lower electronic state, with the spin free and the atoms held. The structures, the band edges, any change in a larger supercell and any hydrogen-like estimate are taken from the first calculation, so those aren't checked.", "levels_above_valence_band": {"(+5/+3)": {"VASP_eV": 1.01, "dft_eV": 1.13, "difference_as_percent_of_the_gap": 2.1}, "(+3/+1)": {"VASP_eV": 2.89, "dft_eV": 2.92, "difference_as_percent_of_the_gap": 0.5}, "(+1/−1)": {"VASP_eV": 4.11, "dft_eV": 4.09, "difference_as_percent_of_the_gap": -0.2}, "(−1/−3)": {"VASP_eV": 4.31, "dft_eV": 4.3, "difference_as_percent_of_the_gap": -0.2}}, "formation_energy_from_the_elements_in_mid_gap": {"VASP_eV": 5.07, "dft_eV": 5.07, "difference_as_percent": 0.0}, "search_by_charge": {"+5": "It found no state more than 0.05 eV lower.", "+3": "It found no state more than 0.05 eV lower.", "+1": "It found no state more than 0.05 eV lower.", "−1": "It found no state more than 0.05 eV lower.", "−3": "It found no state more than 0.05 eV lower."}}, "g0w0": {"method": "Our DFT code ran G₀W₀ from r²SCAN, without spin–orbit coupling, on the host's own cell, with a k-mesh of 3×3×3, and on the defect's closed shells, with the supercell's 72 sites and one k-point. A closed shell's quasiparticle gives the level with the atoms held, and our own code corrects that for the cell's size, taking its charge as a point. VASP's energy of the relaxation that follows is added where an electron leaves, and subtracted where one arrives. A level that takes several electrons at once is the mean of its steps. These levels weren't converged in the cell's size or checked against measurements, and a d or f level can depend strongly on the functional from which G₀W₀ starts.", "host's_gap_eV": 6.11, "levels": {"(+5/+3)": {"r²SCAN's_level_as_percent_of_HSE06's_gap": 18, "G₀W₀'s_level_above_its_valence_band_eV": 0.98, "as_percent_of_its_gap": 16, "steps": [{"from_charge": 5, "to_charge": 4, "G₀W₀'s_level_with_the_atoms_held_eV": 3.92, "r²SCAN's_relaxation_energy_eV": 1.96, "change_in_a_larger_supercell_eV": -0.04}, {"from_charge": 3, "to_charge": 4, "G₀W₀'s_level_with_the_atoms_held_eV": -0.47, "r²SCAN's_relaxation_energy_eV": 0.58, "change_in_a_larger_supercell_eV": -0.06}]}, "(−1/−3)": {"r²SCAN's_level_as_percent_of_HSE06's_gap": 76, "G₀W₀'s_level_above_its_valence_band_eV": 4.57, "as_percent_of_its_gap": 75, "steps": [{"from_charge": -1, "to_charge": -2, "G₀W₀'s_level_with_the_atoms_held_eV": 6.08, "r²SCAN's_relaxation_energy_eV": 1.25, "change_in_a_larger_supercell_eV": 0.13}, {"from_charge": -3, "to_charge": -2, "G₀W₀'s_level_with_the_atoms_held_eV": 3.17, "r²SCAN's_relaxation_energy_eV": 1.02}]}}}}, "HSE06": {"method": {"name": "HSE06 supercell at one k-point, with the atoms relaxed from where r²SCAN left them after a search in PBEsol, and corrected for its size, with r²SCAN's changes of energy in a larger supercell of 144 atoms", "program": "Our DFT code, after the semilocal runs in VASP 6.6.1, with our own scripts for the search, the relaxations and the size correction", "known_error": "As it's run here, against 9 measured levels of interstitials (all in Si or Ge), this method was 0.13 eV off on average, or 12% of the gap (28% at worst), where guessing mid-gap is 26% off. Any that it didn't find in the gap (2) count as at its edge. That missed our pass mark, since it lacked over a fifth of the levels. It gave no value for 1 more. The tests of the method as it's run here weren't blind: the calculation, and our rules for which values count, were refined after results on those cases had been seen, though nothing was fitted to them."}, "values": {"host_band_gap_eV": 5.72, "stable_charges": [5, 3, 1, -1, -3], "transition_levels": [{"charges": "+5/+3", "above_valence_band_eV": 1.17, "below_conduction_band_eV": 4.55}, {"charges": "+3/+1", "above_valence_band_eV": 3.04, "below_conduction_band_eV": 2.69}, {"charges": "+1/-1", "above_valence_band_eV": 4.19, "below_conduction_band_eV": 1.53}, {"charges": "-1/-3", "above_valence_band_eV": 4.42, "below_conduction_band_eV": 1.31}]}}, "DD-RSH-CAM": {"method": {"name": "DD-RSH-CAM supercell at one k-point, with the atoms relaxed from where r²SCAN left them after a search in PBEsol, and corrected for its size, with r²SCAN's changes of energy in a larger supercell of 144 atoms", "program": "Our DFT code, after the semilocal runs in VASP 6.6.1, with our own scripts for the search, the relaxations and the size correction", "known_error": "As it's run here, against 9 measured levels of interstitials (all in Si or Ge), this method was 0.23 eV off on average, or 20% of the gap (54% at worst), and mostly too high, where guessing mid-gap is 26% off. Any that it didn't find in the gap (2) count as at its edge. That missed our pass mark, since it lacked over a fifth of the levels. It gave no value for 1 more. The tests of the method as it's run here weren't blind: the calculation, and our rules for which values count, were refined after results on those cases had been seen, though nothing was fitted to them."}, "values": {"host_band_gap_eV": 6.84, "stable_charges": [5, 3, 1, -1, -3], "transition_levels": [{"charges": "+5/+3", "above_valence_band_eV": 1.9, "below_conduction_band_eV": 4.94}, {"charges": "+3/+1", "above_valence_band_eV": 3.88, "below_conduction_band_eV": 2.97}, {"charges": "+1/-1", "above_valence_band_eV": 4.94, "below_conduction_band_eV": 1.91}, {"charges": "-1/-3", "above_valence_band_eV": 5.15, "below_conduction_band_eV": 1.69}]}}}, "agreement": "The functionals r²SCAN, HSE06 and DD-RSH-CAM agree that this defect can turn positive (a donor level) or negative (an acceptor level), and that it is stable at a charge of +5, +3, +1, −1 and −3. A level counts here however deep it is, and needn't dope the crystal. Of the levels that can be compared, (+5/+3) differs most: r²SCAN, HSE06 and DD-RSH-CAM put it 18%, 20% and 28% of the way up their gaps, and differ by 10% of the gap. These results aren't independent: the hybrids start from r²SCAN's structures and spins, or from each other's, and try no other charge, and r²SCAN takes HSE06's band edges.", "formation_energy_from_the_elements_in_mid_gap": {"about": "The guest comes from its element at 0 K, and any atom that it replaces returns to its own, so no compound limits their chemical potentials. The Fermi level is in the middle of HSE06's gap, and each method has its own lowest charge there. The elements have r²SCAN's structures and magnetic orders in each method, but for weak moments and moves worth under 0.05 eV, and any change that r²SCAN found in a larger supercell is added in each. Unless it's noted otherwise, the r²SCAN and rev-vdW-DF2 values are VASP's, shifted by our DFT code's difference from it on single points in r²SCAN. The HSE06 value comes from the same code and supercells as its levels, with no dispersion forces. The rev-vdW-DF2 value comes from single points in VASP on r²SCAN's structures and spins, at each charge within 0.5 eV of the lowest in r²SCAN. HSE06's and rev-vdW-DF2's formation energies haven't been checked against measurements. The charge in mid-gap is +3 in r²SCAN, +3 in HSE06, +1 in rev-vdW-DF2.", "r²SCAN": {"program": "VASP, shifted towards our DFT code", "charge": 3, "energy_eV": 5.07}, "HSE06": {"program": "our DFT code", "charge": 3, "energy_eV": 4.86, "by_charge_with_fermi_level_at_valence_band_top_eV": {"+5": -6.07, "+3": -3.73, "+1": 2.34, "−1": 10.73, "−3": 19.57}}, "rev-vdW-DF2": {"program": "VASP, shifted towards our DFT code", "charge": 1, "energy_eV": 4.74}, "agreement": {"on_the_sign": "they agree", "spread_eV": 0.33, "spread_as_percent_of_the_mean_size": 7}}, "explaining_quantities": {"about": "These are for the first supercell, and the charges that came out stable, except those whose energy is only an estimate. Each functional relaxes from the last one's structure, and stops once it's predicted to gain under 8 meV more (16 in r²SCAN, after its first step), so distances may be a few hundredths of an Å off its own minimum, or still the last one's. One k-point can split bonds that should be equal, by as much as 6% for a soft centre in a narrow gap, and so a splitting of that size doesn't show a real distortion. A guest's move off its site may be false too. Orbitals are Kohn–Sham ones at the supercell's one k-point, which misses the band edges, and count from that functional's own valence-band top with no correction for the cell's charge, so they aren't transition levels. The nearest atoms needn't all be bonded.", "host_band_edges_on_r²SCAN's_structure_with_the_mean_potentials_aligned": {"r²SCAN": {"valence_band_top_eV": 0.0, "conduction_band_bottom_eV": 4.55}, "HSE06": {"valence_band_top_eV": -0.7, "conduction_band_bottom_eV": 4.98}}, "host_static_permittivity_in_r²SCAN_principal_values": [14.6, 18.2, 20.1], "r²SCAN": {"moments_and_shares": "within VASP's atomic spheres", "by_charge": {"+5": {"nearest_atoms_Å": {"O": [1.76, 1.77, 1.77, 1.8, 1.82]}, "largest_move_of_a_host_atom_Å": 0.53, "the_cell's_moment_μB": 0, "highest_filled_orbital": {"eV": -0.22, "percent_on_the_guest": 0}, "lowest_empty_orbital": {"eV": 3.27, "percent_on_the_guest": 30}}, "+3": {"nearest_atoms_Å": {"O": [1.75, 1.79, 1.81, 2.44]}, "largest_move_of_a_host_atom_Å": 1.69, "the_cell's_moment_μB": 0, "highest_filled_orbital": {"eV": 0.13, "percent_on_the_guest": 19}, "lowest_empty_orbital": {"eV": 4.53, "percent_on_the_guest": 1}}, "+1": {"no_atom_moved_in_this_functional": true, "nearest_atoms_Å": {"O": [2.07, 2.07, 2.09, 2.1], "Hf": [2.49, 2.49]}, "largest_move_of_a_host_atom_Å": 0.25, "the_cell's_moment_μB": 0, "highest_filled_orbital": {"eV": 1.42, "percent_on_the_guest": 36}, "lowest_empty_orbital": {"eV": 4.78, "percent_on_the_guest": 0}}, "-1": {"nearest_atoms_Å": {"O": [1.93, 2.41, 2.55], "Hf": [2.47]}, "largest_move_of_a_host_atom_Å": 0.66, "the_cell's_moment_μB": 0, "highest_filled_orbital": {"eV": 1.93, "percent_on_the_guest": 33}, "lowest_empty_orbital": {"eV": 4.37, "percent_on_the_guest": 16}}, "-3": {"nearest_atoms_Å": {"Hf": [2.47, 2.6, 2.61, 2.66, 2.79], "O": [2.54, 2.62, 2.63, 2.63, 2.8, 2.89, 2.9]}, "largest_move_of_a_host_atom_Å": 1.12, "the_cell's_moment_μB": 0, "highest_filled_orbital": {"eV": 2.29, "percent_on_the_guest": 30}, "lowest_empty_orbital": {"eV": 4.79, "percent_on_the_guest": 0}}}}, "HSE06": {"moments_and_shares": "Hirshfeld's and Voronoi's, in our DFT code", "by_charge": {"+5": {"nearest_atoms_Å": {"O": [1.74, 1.75, 1.75, 1.77, 1.79]}, "largest_move_of_a_host_atom_Å": 0.56, "the_cell's_moment_μB": 0, "highest_filled_orbital": {"eV": -0.21, "percent_on_the_guest": 0}, "lowest_empty_orbital": {"eV": 4.78, "percent_on_the_guest": 26}}, "+3": {"nearest_atoms_Å": {"O": [1.72, 1.76, 1.77, 2.44]}, "largest_move_of_a_host_atom_Å": 1.68, "the_cell's_moment_μB": 0, "highest_filled_orbital": {"eV": 0.33, "percent_on_the_guest": 22}, "lowest_empty_orbital": {"eV": 5.66, "percent_on_the_guest": 1}}, "+1": {"nearest_atoms_Å": {"O": [2.06, 2.06, 2.07, 2.08], "Hf": [2.49, 2.49]}, "largest_move_of_a_host_atom_Å": 0.25, "the_cell's_moment_μB": 0, "highest_filled_orbital": {"eV": 1.77, "percent_on_the_guest": 42}, "lowest_empty_orbital": {"eV": 5.96, "percent_on_the_guest": 1}}, "-1": {"nearest_atoms_Å": {"O": [1.91, 2.42, 2.55], "Hf": [2.48]}, "largest_move_of_a_host_atom_Å": 0.64, "the_cell's_moment_μB": 0, "highest_filled_orbital": {"eV": 2.31, "percent_on_the_guest": 40}, "lowest_empty_orbital": {"eV": 5.55, "percent_on_the_guest": 19}}, "-3": {"nearest_atoms_Å": {"Hf": [2.5, 2.6, 2.61, 2.65, 2.79], "O": [2.55, 2.61, 2.62, 2.64, 2.8, 2.89, 2.89]}, "largest_move_of_a_host_atom_Å": 1.11, "the_cell's_moment_μB": 0, "highest_filled_orbital": {"eV": 2.68, "percent_on_the_guest": 38}, "lowest_empty_orbital": {"eV": 5.95, "percent_on_the_guest": 1}}}}, "DD-RSH-CAM": {"moments_and_shares": "Hirshfeld's and Voronoi's, in our DFT code", "by_charge": {"+5": {"nearest_atoms_Å": {"O": [1.73, 1.74, 1.75, 1.75, 1.78]}, "largest_move_of_a_host_atom_Å": 0.58, "the_cell's_moment_μB": 0, "highest_filled_orbital": {"eV": -0.21, "percent_on_the_guest": 0}, "lowest_empty_orbital": {"eV": 5.98, "percent_on_the_guest": 24}}, "+3": {"nearest_atoms_Å": {"O": [1.71, 1.75, 1.76, 2.46]}, "largest_move_of_a_host_atom_Å": 1.67, "the_cell's_moment_μB": 0, "highest_filled_orbital": {"eV": 0.52, "percent_on_the_guest": 26}, "lowest_empty_orbital": {"eV": 6.74, "percent_on_the_guest": 1}}, "+1": {"nearest_atoms_Å": {"O": [2.04, 2.05, 2.05, 2.06], "Hf": [2.48, 2.48]}, "largest_move_of_a_host_atom_Å": 0.24, "the_cell's_moment_μB": 0, "highest_filled_orbital": {"eV": 2.03, "percent_on_the_guest": 43}, "lowest_empty_orbital": {"eV": 7.06, "percent_on_the_guest": 1}}, "-1": {"nearest_atoms_Å": {"O": [1.88, 2.43, 2.55], "Hf": [2.48]}, "largest_move_of_a_host_atom_Å": 0.61, "the_cell's_moment_μB": 0, "highest_filled_orbital": {"eV": 2.62, "percent_on_the_guest": 41}, "lowest_empty_orbital": {"eV": 6.66, "percent_on_the_guest": 18}}, "-3": {"nearest_atoms_Å": {"Hf": [2.49, 2.61, 2.62, 2.66, 2.8], "O": [2.54, 2.62, 2.63, 2.64, 2.8, 2.9, 2.9]}, "largest_move_of_a_host_atom_Å": 1.1, "the_cell's_moment_μB": 0, "highest_filled_orbital": {"eV": 2.99, "percent_on_the_guest": 40}, "lowest_empty_orbital": {"eV": 7.05, "percent_on_the_guest": 1}}}}}, "structure": {"host": {"relaxed_in": "r²SCAN", "relaxed_by": "our DFT code", "cell": {"a": 5.113, "b": 5.182, "c": 5.295, "beta": 99.47}, "sites": [["Hf", "4e", 0.2237, 0.0419, 0.2917], ["O", "4e", 0.052, 0.7423, 0.5215], ["O", "4e", 0.4299, 0.1661, 0.6561]], "starting_structure": "a measured one from the Crystallography Open Database"}, "defect_in_r²SCAN": {"supercell_vectors_Å": [[5.978, -5.182, -5.23], [5.978, 5.182, -5.23], [3.385, 0.0, 10.441]], "the_16_nearest_atoms_from_the_guest_by_charge_Å": {"+5": [["O", 0.16, -0.89, -1.51], ["O", 0.38, 0.6, 1.62], ["O", 0.78, 1.4, -0.76], ["O", -1.64, 0.75, 0.06], ["O", -0.23, -1.62, 0.79], ["Hf", -1.8, -0.52, 1.88], ["Hf", 2.29, 0.02, -1.64], ["O", 2.55, -1.37, -0.07], ["O", -2.63, -1.53, 0.03], ["Hf", 1.63, 2.34, 1.18], ["Hf", -1.04, 2.71, -1.11], ["Hf", -1.12, -2.71, -1.04], ["O", -1.59, 1.17, -2.47], ["O", 3.1, 1.11, 0.13], ["O", -0.17, 3.22, 0.81], ["Hf", -3.22, -0.04, -1.52]], "+3": [["O", -0.95, 0.54, -1.36], ["O", 1.33, 1.14, -0.36], ["O", 0.81, -1.51, -0.58], ["O", -2.16, -1.02, 0.52], ["Hf", -1.21, -0.28, 2.14], ["O", -1.5, 1.58, 1.47], ["O", 0.36, -1.58, 2.25], ["O", 0.74, 1.01, 2.53], ["Hf", 2.48, -0.44, -1.54], ["Hf", 0.15, 2.27, -1.99], ["Hf", -2.86, -0.46, -1.45], ["O", 3.07, -1.07, 0.43], ["O", -1.63, -1.98, -2.08], ["Hf", 1.91, 2.6, 1.24], ["Hf", 1.98, -2.59, 1.21], ["O", 1.74, 1.05, -2.89]], "+1": [["O", -0.02, -0.96, 1.84], ["O", 0.03, 0.96, -1.84], ["O", -0.51, 1.82, 0.9], ["O", 0.51, -1.83, -0.9], ["Hf", -1.89, 0.16, 1.62], ["Hf", 1.89, -0.16, -1.61], ["O", 2.47, 1.34, -0.16], ["O", -2.46, -1.34, 0.16], ["Hf", -1.3, 2.45, -1.08], ["Hf", 1.3, -2.46, 1.08], ["O", -2.85, 1.26, -0.07], ["O", 2.85, -1.27, 0.07], ["Hf", 1.28, 2.84, 1.09], ["Hf", -1.28, -2.85, -1.09], ["O", -1.85, -1.32, -2.45], ["O", 1.86, 1.32, 2.46]], "-1": [["O", 0.79, -1.39, -1.09], ["O", -1.71, 1.34, 1.06], ["Hf", 2.38, 0.25, -0.62], ["O", 1.32, 2.18, 0.01], ["Hf", -0.71, -2.47, -0.05], ["Hf", -1.04, -0.23, 2.47], ["O", -1.4, 1.59, -1.66], ["Hf", -0.2, -0.19, -2.73], ["O", -0.03, -1.96, 1.98], ["O", -2.38, -1.3, 0.9], ["Hf", -2.79, 0.24, -0.61], ["O", -1.81, -1.3, -1.82], ["O", 0.67, 0.93, 2.75], ["Hf", -0.6, 2.95, -0.21], ["O", 1.53, 0.85, -2.46], ["O", 2.9, -1.24, 0.82]], "-3": [["Hf", -2.35, 0.0, 0.76], ["O", -1.55, 2.01, 0.17], ["Hf", 0.58, -2.53, 0.25], ["Hf", 1.1, -0.33, -2.34], ["O", 2.06, 1.17, -1.13], ["O", -0.95, -1.87, 1.58], ["O", 1.45, 1.31, 1.77], ["Hf", 0.57, 2.59, 0.25], ["Hf", 0.17, -0.42, 2.75], ["O", 0.02, -2.11, -1.84], ["O", -0.64, 0.78, -2.71], ["O", 2.37, -1.49, -0.76], ["Hf", 2.85, 0.07, 0.62], ["O", 1.83, -1.5, 1.92], ["O", -1.55, 0.66, 2.59], ["O", -2.91, -1.47, -0.69]]}}}, "notes": {"on all the methods": ["Charges from +5 to −3 were calculated, in a supercell of 72 atoms whose images lie 9.5 Å apart. There, at one mean-value k-point, away from Γ, VASP relaxed 166 defect structures with PBEsol, and then, with r²SCAN, the best at each charge that the defect held. A relaxation stops, often at its first step in the second functional, once it is predicted to gain under 4 meV more in the first or 8 meV in the second (16 after its first step), and that gain is counted. One that runs out of steps may have up to 50 meV left. The size correction (after Kumagai and Oba) uses a static permittivity of 15 to 20 by axis. Of the structures in PBEsol, 88 began from random places, at charges of +5, +4, +3, +2, +1, −1, −2 and −3. Where PBEsol left other forms near the best there, the lowest few were relaxed in r²SCAN too. Last, 18 in PBEsol began from the best structure of a nearby charge. That stage, with its finds carried to nearby charges, lowered the first supercell's own state by 0.26 eV at +4 and 0.84 eV at +3. Since the first supercell's size can decide between close structures, one more of them, at a charge of −1, was relaxed in r²SCAN in a larger one too. For the charge −1 such a structure lies 0.24 eV (4% of HSE06's gap) below the earlier choice there, and 0.16 eV above it in the first supercell. It takes that one's place in both cells. A structure that was replaced didn't go on to the hybrids, in which it could be the lower.", "Only its likeliest places and some random ones were calculated, so a lower one may have been missed.", "A guest that takes a host atom's site, and leaves that atom between the others, can count as this defect too, but the search often misses such forms. The values aren't compared with those of the two as separate defects, which may cost less.", "Only the nearest neighbours are listed, so longer bonds may be left out.", "Every value leaves out spin–orbit coupling, which in r²SCAN hardly changes the host's gap.", "The host was relaxed with its symmetry kept. On a coarser k-mesh that both codes took, VASP's gap with the supercell's PAW files differs from our DFT code's in HSE06 by −0.087 eV (−1.5%), and in DD-RSH-CAM by −0.165 eV (−2.4%). The conduction-band bottom is set by our DFT code's gap, so depths below it from VASP's cells would change by as much against VASP's own.", "DD-RSH-CAM's share of exact exchange comes from the electronic permittivity in r²SCAN, and wasn't made self-consistent. Fitted to the screening in the random-phase approximation on r²SCAN's bands, its inverse range is 1.51 Å⁻¹.", "The search can still miss a lower structure. In 91 settled defects of a random sample, twelve further random starting structures at each charge that they held lowered the least energy at some Fermi level by over 0.1 eV in 11, in r²SCAN's first supercell. The median of those falls was 0.4 eV (17% of the gap), and the largest 1.9 eV. Counting unstable charges too, 27 of 424 states fell by over 0.1 eV. This record's values include no such further random structures.", "At a charge of +4, the stage with random starts replaced the search's earlier state, for a gain of under 0.5 eV. That earlier state didn't go on to any larger supercell or hybrid, where it could be the lower. ", "To scale any error here, 0.1 eV is 1.8% of this crystal's gap in HSE06. The tests and other runs of ours that the methods' notes cite mostly used earlier builds of the programs."], "on r²SCAN": ["Aligned by the mean electrostatic potential, HSE06's valence-band top lies 0.70 eV below r²SCAN's, and its conduction-band bottom 0.43 eV above r²SCAN's, whose gap is 4.55 eV with the supercell's settings. Unless it is said below, a deep level stays put while those edges move, so its depth changes by that edge's shift.", "With r²SCAN, VASP also relaxed the states that are stable or nearly so in a larger supercell, of 144 atoms whose images lie 12.4 Å apart, and corrected them likewise. That changed their energies by −0.02 eV at +5, −0.06 eV at +4, −0.12 eV at +3, 0.00 eV at +2, +0.01 eV at +1, +0.12 eV at 0, −0.01 eV at −1, +0.12 eV at −2 and +0.11 eV at −3. The results include those changes, while the structures and the relaxation that follows a capture are the first cell's. Any other charge takes the change of the nearest one that was repeated, or of that one's earlier structure where the larger cell chose another. Counting from the valence-band top, and with the structures that the larger cell chose, the first cell alone gave (+5/+3) at 1.06 eV; (+3/+1) at 2.82 eV; (+1/−1) at 4.12 eV; (−1/−3) at 4.25 eV.", "The level (+5/+3) takes more than one electron at once (negative U), and there the charge +4 lies 0.63 eV higher. The level (+3/+1) takes more than one electron at once (negative U), and there the charge +2 lies 0.72 eV higher. The level (+1/−1) takes more than one electron at once (negative U), and there the charge 0 lies 0.60 eV higher. The level (−1/−3) takes more than one electron at once (negative U), and there the charge −2 lies 0.31 eV higher.", "At a charge of −3, it has 6 Hf at 2.47 to 2.92 Å and 7 O at 2.54 to 2.90 Å, and one O atom has moved 1.1 Å away from it. At a charge of −1, it has 1 O at 1.93 Å. At a charge of +1, it has 4 O at 2.07 to 2.10 Å and 2 Hf at 2.49 Å. At a charge of +3, it has 3 O at 1.75 to 1.81 Å, and one Hf atom has moved 1.7 Å away from it. At a charge of +5, it has 5 O at 1.76 to 1.82 Å.", "At a charge of −3 the defect can capture a hole from the valence-band top, which frees 4.00 eV. The atoms then move, by 3.2 amu^½ Å in mass-weighted distance, and give 1.02 eV to phonons, so the emission peaks at 2.98 eV. Of that relaxation, 0.31 eV is the correction for the cell's size, mostly for the ions' polarisation beyond it. The motion and its forces are only those within the cell. By the forces that set off that motion, the phonons' mean energy is 49 meV, and so the Huang–Rhys factor is 21. That makes the band 0.53 eV wide at half its height in the cold, and 0.61 eV at 300 K. The two states' parabolas cross 2.2 eV up, which is the classical barrier to capture without light. Any error in HSE06's gap passes into these energies. This capture is at the level (−2/−3), 4.00 eV above the valence-band top and 1.68 eV below the conduction-band bottom. That isn't among the levels above, since the state at a charge of −2 misses being stable by 0.31 eV where it comes nearest. In that state, with one unpaired electron and 64% of the atoms' spin on one As, one Hf and one O, it has 5 O at 2.36 to 2.72 Å and 5 Hf at 2.44 to 2.86 Å, and one O atom has moved 1.1 Å away from it. Stiff modes rule the phonons' mean energy, so the Huang–Rhys factor is a lower bound. The hole is taken from its band's edge, though by this method it first traps itself in this crystal, by 0.40 eV, which would lower the zero-phonon line by as much. In our tests of an earlier version of this method in GaN, emission peaks were 0.15 to 0.9 eV too low, or 4 to 26% of its gap.", "At a charge of +5 the correction for the cell's size is 3.8 eV. It takes the charge as a point, and hasn't been tested here at so high a charge, so what rests on that state is less sure than usual.", "With the Fermi level less than 1.15 eV above the valence-band top its energy is below zero, so it would form until it had pushed the Fermi level back.", "The size correction reaches 3.8 eV in the first supercell, so the energy at a charge of +5, +4 and +3 is less sure. HSE06 often makes so wide a gap too narrow, by a few tenths of an eV or, in the widest, by over 2 eV, so levels may lie further from one edge or both than is given, and one just inside the true gap may be missed. The edges' error also passes into the formation energies of charged states, and of those with a shallow or localised carrier.", "The chemical potentials rest on energies at 0 K in r²SCAN, by our DFT code, of the elements, the host and any competing phases, each relaxed within its symmetry and searched for lower magnetic states in small cells. Those phases were picked from lists of known and predicted crystals by earlier calculations and learned potentials' estimates, so one may have been missed. Unmeasured cells that seem to be only the host with a little of the guest weren't counted."], "on HSE06": ["Our DFT code then relaxed the perfect cell and nine of the defect's structures in HSE06, on the same lattice. The perfect cell's atoms hardly moved. The valence-band top and the gap of 5.72 eV are HSE06's by our DFT code for the crystal's own cell, whose atoms were relaxed likewise, but on a k-mesh and with its symmetry kept. That widened the gap by 0.04 eV.", "At each structure's end our DFT code searched for a lower electronic state, with the net spin free. The atoms were held in that search, so it can miss a state that is lower only once they have moved. For the states that count it found none more than 0.03 eV lower.", "With r²SCAN, VASP also relaxed the states that are stable or nearly so in a larger supercell, of 144 atoms whose images lie 12.4 Å apart, and corrected them likewise. That changed their energies by −0.02 eV at +5, −0.06 eV at +4, −0.12 eV at +3, 0.00 eV at +2, +0.01 eV at +1, +0.12 eV at 0, −0.01 eV at −1, +0.12 eV at −2 and +0.11 eV at −3. HSE06 wasn't run in that cell, and its energies at those charges are given the same changes. Any other charge takes the change of the nearest one that was repeated, or of that one's earlier structure where the larger cell chose another.", "As the Fermi level rises through the gap, the defect's charge goes from +5 to +3, then +1, then −1, then −3. (+5/+3) lies 1.17 eV above the valence-band top and 4.55 eV below the conduction-band bottom. It takes more than one electron at once (negative U), and there the charge +4 lies 0.85 eV higher. (+3/+1) lies 3.04 eV above the valence-band top and 2.69 eV below the conduction-band bottom. It takes more than one electron at once (negative U), and there the charge +2 lies 0.82 eV higher. (+1/−1) lies 4.19 eV above the valence-band top and 1.53 eV below the conduction-band bottom. It takes more than one electron at once (negative U), and there the charge 0 lies 0.70 eV higher. (−1/−3) lies 4.42 eV above the valence-band top and 1.31 eV below the conduction-band bottom. It takes more than one electron at once (negative U), and there the charge −2 lies 0.41 eV higher.", "Counting from the valence-band top, the study from r²SCAN's energies, in HSE06's gap of 5.68 eV on r²SCAN's structure, has (+5/+3) at 1.01 eV; (+3/+1) at 2.89 eV; (+1/−1) at 4.11 eV; (−1/−3) at 4.31 eV.", "At a charge of −3, it has 6 Hf at 2.50 to 2.90 Å and 8 O at 2.55 to 3.04 Å, and one O atom has moved 1.1 Å away from it. At a charge of −1, it has 1 O at 1.91 Å. At a charge of +1, it has 4 O at 2.07 Å and 2 Hf at 2.49 Å. At a charge of +3, it has 3 O at 1.72 to 1.77 Å, and one Hf atom has moved 1.7 Å away from it. At a charge of +5, it has 5 O at 1.74 to 1.79 Å.", "The defect's own relaxation in HSE06 gained 0.05 eV at +5, 0.05 eV at +4, 0.03 eV at +3, 0.04 eV at +2, 0.01 eV at +1, 0.01 eV at 0, 0.02 eV at −1, 0.01 eV at −2 and 0.01 eV at −3.", "The following capture's numbers are only for information, and aren't settled, since one of its two states isn't counted as stable. At a charge of −3 the defect can capture a hole from the valence-band top, which frees 4.01 eV. The atoms then move, by 3.2 amu^½ Å in mass-weighted distance, and give 1.04 eV to phonons, so the emission peaks at 2.97 eV. Of that relaxation, 0.32 eV is the correction for the cell's size, mostly for the ions' polarisation beyond it. The motion and its forces are only those within the cell. By the forces that set off that motion, the phonons' mean energy is 48 meV, and so the Huang–Rhys factor is 22. That makes the band 0.53 eV wide at half its height in the cold, and 0.61 eV at 300 K. The two states' parabolas cross 2.1 eV up, which is the classical barrier to capture without light. Any error in HSE06's gap passes into these energies. This capture is at the level (−2/−3), 4.01 eV above the valence-band top and 1.72 eV below the conduction-band bottom. That isn't among the levels above, since the state at a charge of −2 misses being stable by 0.41 eV where it comes nearest. In that state, with one unpaired electron and 38% of the atoms' spin on one As, it has 5 O at 2.34 to 2.72 Å and 5 Hf at 2.45 to 2.85 Å, and one O atom has moved 1.1 Å away from it.", "At a charge of +5 the correction for the cell's size is 2.5 eV. It takes the charge as a point, and hasn't been tested here at so high a charge, so what rests on that state is less sure than usual.", "HSE06 often makes so wide a gap too narrow, by a few tenths of an eV or, in the widest, by over 2 eV, so levels may lie further from one edge or both than is given, and one just inside the true gap may be missed."], "on DD-RSH-CAM": ["Our DFT code then relaxed the perfect cell and nine of the defect's structures in DD-RSH-CAM, on the same lattice. The perfect cell's atoms moved by up to 0.02 Å, which gained 0.04 eV, and the defect's structures were given the same moves beforehand. The valence-band top and the gap of 6.84 eV are DD-RSH-CAM's by our DFT code for the crystal's own cell, whose atoms were relaxed likewise, but on a k-mesh and with its symmetry kept. That widened the gap by 0.09 eV. DD-RSH-CAM's share of exact exchange falls from 100% at short range to 22% at long range, which is the inverse of the crystal's electronic permittivity, and is half way between at 0.3 Å. Where a band edge is made of d levels whose shell isn't full, DD-RSH-CAM's gap can be far too wide: by 1 to 3 eV in the monoxides from MnO to NiO (Liu et al., 2020, J. Phys.: Condens. Matter 32, 015502). In our tests it is 0.7 eV too wide in TiO₂, whose shell is empty, and in LiCoO₂, whose cobalt has no moment, it is 6.5 eV where HSE06 gives 4.2.", "At each structure's end our DFT code searched for a lower electronic state, with the net spin free. The atoms were held in that search, so it can miss a state that is lower only once they have moved. For the states that count it found none more than 0.03 eV lower.", "With r²SCAN, VASP also relaxed the states that are stable or nearly so in a larger supercell, of 144 atoms whose images lie 12.4 Å apart, and corrected them likewise. That changed their energies by −0.02 eV at +5, −0.06 eV at +4, −0.12 eV at +3, 0.00 eV at +2, +0.01 eV at +1, +0.12 eV at 0, −0.01 eV at −1, +0.12 eV at −2 and +0.11 eV at −3. DD-RSH-CAM wasn't run in that cell, and its energies at those charges are given the same changes. Any other charge takes the change of the nearest one that was repeated, or of that one's earlier structure where the larger cell chose another.", "As the Fermi level rises through the gap, the defect's charge goes from +5 to +3, then +1, then −1, then −3. (+5/+3) lies 1.90 eV above the valence-band top and 4.94 eV below the conduction-band bottom. It takes more than one electron at once (negative U), and there the charge +4 lies 0.93 eV higher. (+3/+1) lies 3.88 eV above the valence-band top and 2.97 eV below the conduction-band bottom. It takes more than one electron at once (negative U), and there the charge +2 lies 0.91 eV higher. (+1/−1) lies 4.94 eV above the valence-band top and 1.91 eV below the conduction-band bottom. It takes more than one electron at once (negative U), and there the charge 0 lies 0.66 eV higher. (−1/−3) lies 5.15 eV above the valence-band top and 1.69 eV below the conduction-band bottom. It takes more than one electron at once (negative U), and there the charge −2 lies 0.42 eV higher.", "Counting from the valence-band top, the study from r²SCAN's energies, in HSE06's gap of 5.7 eV, has (+5/+3) at 1.01 eV; (+3/+1) at 2.89 eV; (+1/−1) at 4.11 eV; (−1/−3) at 4.31 eV. That puts (+5/+3) 4.68 eV, (+3/+1) 2.80 eV, (+1/−1) 1.58 eV and (−1/−3) 1.37 eV below HSE06's conduction-band bottom.", "At a charge of −3, it has 6 Hf at 2.49 to 2.92 Å and 7 O at 2.54 to 2.90 Å, and one O atom has moved 1.1 Å away from it. At a charge of −1, it has 1 O at 1.88 Å. At a charge of +1, it has 4 O at 2.05 Å and 2 Hf at 2.48 Å. At a charge of +3, it has 3 O at 1.71 to 1.76 Å, and one Hf atom has moved 1.7 Å away from it. At a charge of +5, it has 5 O at 1.73 to 1.78 Å.", "The defect's own relaxation in DD-RSH-CAM gained 0.14 eV at +5, 0.14 eV at +4, 0.07 eV at +3, 0.11 eV at +2, 0.03 eV at +1, 0.02 eV at 0, 0.05 eV at −1, 0.03 eV at −2 and 0.03 eV at −3.", "The following capture's numbers are only for information, and aren't settled, since one of its two states isn't counted as stable. At a charge of −3 the defect can capture a hole from the valence-band top, which frees 4.74 eV. The atoms then move, by 3.3 amu^½ Å in mass-weighted distance, and give 1.10 eV to phonons, so the emission peaks at 3.64 eV. Of that relaxation, 0.32 eV is the correction for the cell's size, mostly for the ions' polarisation beyond it. The motion and its forces are only those within the cell. By the forces that set off that motion, the phonons' mean energy is 50 meV, and so the Huang–Rhys factor is 22. That makes the band 0.55 eV wide at half its height in the cold, and 0.64 eV at 300 K. The two states' parabolas cross 3.0 eV up, which is the classical barrier to capture without light. Any error in DD-RSH-CAM's gap passes into these energies. This capture is at the level (−2/−3), 4.74 eV above the valence-band top and 2.11 eV below the conduction-band bottom. That isn't among the levels above, since the state at a charge of −2 misses being stable by 0.42 eV where it comes nearest. In that state, with one unpaired electron and 55% of the atoms' spin on one As and one O, it has 5 O at 2.31 to 2.71 Å and 4 Hf at 2.45 to 2.80 Å, and one O atom has moved 1.0 Å away from it.", "At a charge of +5 the correction for the cell's size is 2.6 eV. It takes the charge as a point, and hasn't been tested here at so high a charge, so what rests on that state is less sure than usual."]}, "run_times": ["HSE06 single point, with a search for lower states, in our DFT code (72 atoms): 380 s on 8 vCPUs (AMD EPYC).", "HSE06 relaxation, with a search for lower states, in our DFT code, 7 runs (72 to 73 atoms): 234 to 1,132 s each on 8 vCPUs (AMD EPYC).", "HSE06 band edges of the host in our DFT code (12 atoms): 18 s on 16 vCPUs (AMD EPYC).", "HSE06 relaxation of the host's own cell in our DFT code (12 atoms): 77 s on 8 vCPUs (AMD EPYC).", "HSE06 band edges of the host in our DFT code (12 atoms): 34 s on 8 vCPUs (AMD EPYC).", "HSE06 relaxation, with a search for lower states, in our DFT code (73 atoms): 38 s on one H100.", "HSE06 relaxation, with a search for lower states, in our DFT code, 2 runs (73 atoms): 22 to 31 s each on one H200.", "DD-RSH-CAM single point, with a search for lower states, in our DFT code (72 atoms): 658 s on 8 vCPUs (AMD EPYC).", "DD-RSH-CAM relaxation, with a search for lower states, in our DFT code, 7 runs (72 to 73 atoms): 457 to 2,728 s each on 8 vCPUs (AMD EPYC, Intel Xeon).", "DD-RSH-CAM band edges of the host in our DFT code (12 atoms): 44 s on 16 vCPUs (AMD EPYC).", "DD-RSH-CAM relaxation of the host's own cell in our DFT code (12 atoms): 110 s on 8 vCPUs (AMD EPYC).", "DD-RSH-CAM band edges of the host in our DFT code (12 atoms): 155 s on 8 vCPUs (Intel Xeon).", "DD-RSH-CAM relaxation, with a search for lower states, in our DFT code (73 atoms): 68 s on one H100.", "DD-RSH-CAM relaxation, with a search for lower states, in our DFT code, 2 runs (73 atoms): 35 to 50 s each on one H200.", "HSE06 single point, with a search for lower states, in our DFT code (73 atoms): 24 s on one H200.", "DD-RSH-CAM single point, with a search for lower states, in our DFT code (73 atoms): 31 s on one H200.", "HSE06 single point of a reference in our DFT code (2 atoms): 57 s on 8 vCPUs (AMD EPYC).", "r²SCAN single point, with a search for lower states, in our DFT code, 6 runs (72 to 73 atoms): 41 to 77 s each on 8 vCPUs (AMD EPYC, Intel Xeon).", "r²SCAN single point of a reference in our DFT code (2 atoms): 6 s on 8 vCPUs (AMD EPYC).", "G₀W₀ of the host in our DFT code (12 atoms): 7 s on 32 vCPUs (AMD EPYC).", "G₀W₀ of a doped supercell in our DFT code, 4 runs (73 atoms): 65 to 215 s each on 16 vCPUs (AMD EPYC, Intel Xeon)."]}